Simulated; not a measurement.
{"formula": "LiZnN", "space_group": "F-43m", "property": "dielectric response", "method": {"name": "r²SCAN perturbation theory, at 0 K", "program": "dft", "known_error": "In our tests against measurements, in r²SCAN, electronic permittivities of main-group and closed-shell compounds were typically 4% too high (65 crystals), and static ones under 20 were 4% off (85, mostly measured at room temperature)."}, "notes": ["In our tests on crystals that have gaps under 1.5 eV and no Pb or Bi, the electronic permittivity was up to 40% off.", "The indices and the reflectance, at normal incidence, hold well below the gap and above the vibrations, and the polarisability is by Clausius and Mossotti's relation.", "The listed frequencies are harmonic, at Γ and transverse, with each degenerate set given once. Stability away from Γ wasn't calculated.", "The static permittivity is for a cell that keeps its shape, so it leaves out any part from a piezoelectric strain."], "caution": "Some of these results are doubtful; see the notes after them.", "values": {"static_permittivity": 14.6, "electronic_permittivity": 6.44, "ionic_permittivity": 8.13, "refractive_index": 2.54, "principal_refractive_indices": [2.537, 2.537, 2.537], "birefringence": 0.0, "reflectance_below_the_gap": 0.189, "electronic_polarisability_Å3_per_formula_unit": 4.42, "static_permittivity_tensor": [[14.6, 0, 0], [0, 14.6, 0], [0, 0, 14.6]], "electronic_permittivity_tensor": [[6.44, 0, 0], [0, 6.44, 0], [0, 0, 6.44]], "born_charges_e": [{"site": "Li", "mean": 0.89}, {"site": "Zn", "mean": 1.89}, {"site": "N", "mean": -2.78}], "infrared_active_frequencies_cm-1": [344, 482], "permittivity_that_each_adds": [5.79, 2.34], "other_optical_frequencies_cm-1": [], "highest_polar_longitudinal_frequency_cm-1": 614}, "structure": {"cell": {"a": 4.863}, "sites": [["Li", "4a", 0, 0, 0], ["Zn", "4b", 0.5, 0.5, 0.5], ["N", "4c", 0.25, 0.25, 0.25]], "relaxed_in": "r²SCAN", "starting_structure": "a measured one from the Crystallography Open Database"}, "ground_state": {"method": "r²SCAN", "program": "dft", "energy_above_hull_meV_per_atom": 0, "magnetic_order": "none"}, "notes_on_the_results": {"notes": ["The k-mesh may be coarse for the vibrations. It wasn't refined further, since a small error in their forces would change the static permittivity by under 4%.", "The least direct gap is only 1.05 eV in r²SCAN, whose gaps are usually too narrow, so the electronic permittivity and the figures that grow with it may be too large. In our tests r²SCAN's ε∞ was 7% above measurement in GaAs, but 29% in Cu₂O, whose band edge has d states.", "Of the 8.13 that the ions add to the mean permittivity, 5.79 comes from the vibration at 344 cm⁻¹ (kinetic energy 69% N and 23% Zn) and 2.34 from that at 482 cm⁻¹ (84% Li and 15% N). The polar vibrations' mean frequency, weighted by what each adds and taken over inverse squares, is 372 cm⁻¹.", "The lowest optical vibration's kinetic energy is 69% N and 23% Zn, and the highest one's 84% Li and 15% N.", "The remaining notes are on the crystal's structure and ground state.", "Learned potentials relaxed some other structures of this formula and put them higher, and DFT didn't calculate them, so one may still be lower.", "At its size, the gap in r²SCAN is typically 20 to 40% too narrow, by our tests, and can be under half the real one."]}, "run_times": {"this_property": ["r²SCAN DFPT Γ-point phonons, permittivity and Born charges with their ground state (3 atoms, 9×9×9 k-mesh, 12×12×12 k-mesh for the density and further k-points of its own for the field's response): 19 s on 4 vCPUs (AMD EPYC)."]}}